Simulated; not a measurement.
{"formula": "KIr4O8", "space_group": "I4/m", "property": "a calculation that gave no result", "of": {"calculation": "magnetocrystalline anisotropy", "settings": {"functional": "r2SCAN", "self-consistent": false}}, "method": {"name": "magnetocrystalline anisotropy, for the crystal as relaxed in r²SCAN", "program": "dft"}, "notes": ["The remaining notes are on the crystal's structure and ground state.", "Without a U, r²SCAN can turn an insulating oxide or halide with moments into a metal.", "The magnetic orders were compared without spin–orbit coupling, which is strong on Ir, and can change which is lowest.", "r²SCAN can give a metal moments that are too large, or that the real one lacks, and can choose the wrong order."], "caution": "The crystal's structure or ground state is in some doubt; see the notes after the results.", "structure": {"cell": {"a": 9.981, "c": 3.183}, "sites": [["K", "2a", 0, 0, 0], ["Ir", "8h", 0.1473, 0.3321, 0], ["O", "8h", 0.0481, 0.657, 0], ["O", "8h", 0.299, 0.6508, 0]], "relaxed_in": "r²SCAN", "starting_structure": "a measured one from the Crystallography Open Database"}, "ground_state": {"method": "r²SCAN", "program": "dft", "energy_above_hull_meV_per_atom": 15, "magnetic_order": "ferromagnetic", "kind_of_order_is_decided_in_this_method": false}, "notes_on_the_results": {"notes": ["The anisotropy is not settled, since the spins' response to spin–orbit coupling could not be solved.", "The remaining notes are on the crystal's structure and ground state.", "The magnetic order is undecided, since the lowest states are too close to rank with confidence.", "Spin–orbit coupling takes the ground state's largest spin moment from 0.34 to 0.17 μB."]}, "run_times": {"this_calculation": ["r²SCAN single point with force-theorem magnetic anisotropy, stopped by an error (13 atoms, 320 k-points, spin-polarised): 47 s on 16 vCPUs (AMD EPYC)."]}}